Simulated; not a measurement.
{"formula": "Y2NbC2", "space_group": "C2/c", "property": "relaxed structure and formation energy", "method": {"name": "r²SCAN", "program": "dft", "known_error": "On alloys and other crystals with few anions or none in our tests, it missed measured formation enthalpies by 0.05 eV per atom and volumes by 1.5% on average. Its competing phases and elements may have used any of our builds. Put on one zero, their energies agreed within 0.13 meV per atom in nine of ten, but about one magnetic run in fifty ended in another state."}, "notes": ["A learned potential took the relaxation's first steps, and DFT finished it. No distortion of lower symmetry was looked for, except any that an order of spins or orbitals brings, so the crystal may be unstable against one.", "The hull is built from a list of measured and predicted phases of these elements, in the same method. Most of those were relaxed by a learned potential and then loosely by DFT, which in a few left the potential's cell as it was.", "In our tests the cohesive energies of 22 transition metals missed by 0.4 eV per atom on average, and a compound carries its elements' errors in proportion.", "The states at the Fermi level are averaged over about 0.1 eV.", "A label such as Y1 counts that element's sites, in the structure's order.", "The formation energy is relative to hcp Y (ferromagnetic in r²SCAN, unlike the real metal; the moments lower that metal by about 40 meV per Y atom), bcc Nb and graphite.", "Our list of phases has no other structure of this formula, so none was compared."], "structure": {"cell": {"a": 5.895, "b": 10.597, "c": 5.86, "beta": 107.4}, "sites": [["Y", "4e", 0, 0.0818, 0.25], ["Y", "4e", 0, 0.7591, 0.25], ["Nb", "4e", 0, 0.4514, 0.25], ["C", "8f", 0.2188, 0.4244, 0.9967]], "relaxed_in": "r²SCAN", "before_relaxation": {"source": "a guess, made by putting other elements into another crystal's structure, and relaxing or resizing it with learned potentials", "space_group": "C2/c", "cell": {"a": 5.914, "b": 10.617, "c": 5.876, "beta": 107.78}, "sites": [["Y", "4e", 0, 0.0811, 0.25], ["Y", "4e", 0, 0.7589, 0.25], ["Nb", "4e", 0, 0.4521, 0.25], ["C", "8f", 0.2204, 0.4252, 0.9983]]}}, "values": {"formation_energy_eV_per_atom": -0.541, "energy_above_hull_meV_per_atom": 0, "cohesive_energy_eV_per_atom": 6.52, "band_gap_eV": 0.0, "states_at_fermi_level_per_eV_per_atom": 0.41, "unenhanced_sommerfeld_coefficient_mJ_per_K2_per_mol_of_atoms": 0.97, "density_g_per_cm3": 5.6, "volume_Å3_per_atom": 17.47, "magnetic_order": "none", "dimensions_of_bonding": 3, "is_polar": false, "nearest_neighbours_Å": {"Nb–C": 2.09, "Y–C": 2.5}, "neighbours": {"Y1": "4 C (2 at 2.50 and 2 at 2.51 Å), 4 Nb (2 at 3.26 and 2 at 3.50 Å) and 7 Y at 3.38 to 3.50 Å", "Y2": "4 C (2 at 2.53 and 2 at 2.56 Å), 5 Nb (1 at 3.26, 2 at 3.58 and 2 at 3.68 Å) and 7 Y at 3.38 to 3.50 Å", "Nb": "4 C (2 at 2.09 and 2 at 2.26 Å), 2 Nb at 3.11 Å and 9 Y at 3.26 to 3.68 Å", "C": "2 Nb at 2.09 and 2.26 Å (91° apart) and 4 Y at 2.50 to 2.56 Å"}, "lowest_mixture_of_other_formulas": [{"formula": "Y2C", "space_group": "R-3m", "share_of_atoms": 0.54, "formation_energy_eV_per_atom": -0.418, "structure_is_from": "the Materials Project"}, {"formula": "Nb6C5", "space_group": "C2/m", "share_of_atoms": 0.367, "formation_energy_eV_per_atom": -0.699, "structure_is_from": "the Materials Project"}, {"formula": "Y3C4", "space_group": "P4/mnc", "share_of_atoms": 0.093, "formation_energy_eV_per_atom": -0.475, "structure_is_from": "the Materials Project"}], "energy_above_that_mixture_meV_per_atom": -14}, "notes_on_the_results": {"notes": ["Through its 4 C, Y1 shares edges with 3 Y and 2 Nb, and corners with 6 Y (Y–C–Y 84 to 170°) and 4 Nb. Through its 4 C, Y2 shares edges with 3 Y and 1 Nb, and corners with 6 Y (Y–C–Y 84 to 170°) and 6 Nb. Through its 4 C, Nb shares edges with 3 Y and 2 Nb, and corners with 10 Y.", "The relaxed crystal is itself among the listed phases, one built by analogy with a form of Sc₂NbC₂.", "No lower state came from starting with parallel or opposed spins."]}, "run_times": {"relaxation_and_ground_state": ["The learned potential PET-MAD, first guess at the structure, which DFT may not use (10 atoms): 13 s on 4 vCPUs (AMD EPYC).", "r²SCAN single point, 3 runs (10 atoms): from 13 s (200 k-points, light settings) to 15 s (192 k-points, light settings) on 4 vCPUs (AMD EPYC), summing to 42 s.", "r²SCAN single point, 9 runs: from 7 s (10 atoms, 192 k-points, spin-polarised, light settings) to 15 s (20 atoms, 100 k-points, spin-polarised, light settings) on 16 vCPUs (AMD EPYC), summing to 96 s.", "r²SCAN relaxation (10 atoms, 240 k-points, 6 steps): 11 s on 16 vCPUs (AMD EPYC).", "r²SCAN single point with band energies (10 atoms, 288 k-points, bands at 402 k-points): 12 s on 16 vCPUs (AMD EPYC).", "Together these used 35 vCPU-minutes."]}}